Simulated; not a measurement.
{"material": "amorphous SiO₂/largely crystalline HfO₂ with an oxide layer of 50% Gd and 50% Ti", "family": "dipole layers between amorphous silica and largely crystalline hafnia", "design": {"dopant": "Gd", "codopant": "Ti", "share": 50}, "added_cations_1e14_per_cm2": {"Gd": 3.63, "Ti": 3.63}, "method": "Learned potentials made this structure. NEP89 quenched the two films, and PET-MAD relaxed them, and then, with every mass set to 25 u, melted the middle of the stack at 5000 K, held it at 3200 K for 4.5 ps, cooled it to 1400 K in 9 ps and then to 100 K, and relaxed it. r²SCAN in VASP at 420 eV (PAW, Γ point, dipole correction) then relaxed it for up to 12 steps, towards 0.12 eV/Å. Atoms tagged 0 stayed where the potentials put them, and those tagged 2 moved as one body. A threshold shift is the vacuum step of a blank, which is the same stack with a layer of HfO₂, less this stack's. The learned potential is poor for open 4f shells, so it melted Y in place of Gd, and only the DFT relaxation tells the two apart. There Gd is trivalent, with its 4f electrons held in the core, so their levels are left out of the gap. Our DFT code has no PAW file of Eu, Gd or Yb with 4f in the core, so VASP calculated these cells. The undoped ones are our DFT code's.", "check_against_measurements": "This method missed its check: for six elements, differences between mean shifts were 0.32 V off, where 0.25 was allowed and predicting no change gives 0.44. That supports a large change's direction, and not its size. The other quantities are unchecked. Measured with Gd alone, in other stacks: about −0.35 V from a cap of unknown dose, though +0.11 V without the gate's silicon overlayer (Caraveo-Frescas et al., Applied Physics Letters, 2012). Measured with Ti alone, in other stacks: about +0.25 V for 1 nm of its oxide (Maeng et al., Applied Physics Letters 96, 082905, 2010).", "limits": "There is no silicon channel, gate metal or fixed charge, and the layer was put at the interface by hand. The potentials have no explicit long-range electrostatics. PET-MAD's energies favour large dipoles more than r²SCAN's do, so it probably exaggerates differences between layers. The slab's free faces can set its gap. The melt's height is fixed by an assumed volume for each oxide, which the added thickness mostly repeats.", "note": "This is one small glass. Its step scatters from glass to glass by 0.6 to 1.2 V, depending on the layer, so only the mean of many is a prediction. A state's shares are of its weight inside VASP's PAW spheres, and another division would give other shares.", "zero_of_the_shifts": "The blank only adds HfO₂ to HfO₂, which should shift nothing, yet its vacuum step lies 0.26 ± 0.05 V from that of the stack with no layer, for an unknown cause. So the zero of these shifts is unsure by about that much, and those from the blank were mostly more negative than the measured ones.", "threshold_shift_of_all_cells_V": {"mean": -0.309, "standard_error": 0.072, "cells": 126, "mean_from_the_stack_with_no_layer": -0.04}, "r2SCAN": {"vacuum_step_hafnia_less_silica_eV": -0.747, "slab_gap_eV": 3.278, "highest_filled_state_shares": {"Si": 0.0, "O": 0.94, "Hf": 0.06, "Gd": 0.0, "Ti": 0.0}, "lowest_empty_state_shares": {"Si": 0.0, "O": 0.1, "Hf": 0.02, "Gd": 0.02, "Ti": 0.85}, "threshold_shift_V": -0.781, "largest_force_left_eV_per_angstrom": 0.098, "dopants": {"Gd": {"effective_coordination_number": 5.68, "oxygen_bond_angstrom": 2.297, "share_of_its_oxygens_on_Si": 0.45, "share_of_its_oxygens_on_Hf": 0.45}, "Ti": {"effective_coordination_number": 4.63, "oxygen_bond_angstrom": 1.889, "share_of_its_oxygens_on_Si": 0.22, "share_of_its_oxygens_on_Hf": 0.56}}, "Si_O_Si_bridges": 42, "oxygens_on_one_Si": 12, "O_O_bonds": 0}, "structure_from_the_learned_potentials": {"cell_angstrom": [10.5, 10.5, 29.0], "elements": "Si O O O O O O O O O Si O Si O O Si Si Si O O O O Si O O O O O Si O O Si O O O Si Si O O O O O O O O Si O Si O O Si Si Si O Si Si Si Si O O Si O O Si O O O Si O O Si O O O Hf Hf Hf O O Hf Hf O O O O Hf O O O Hf O O Hf O O O Hf O O Hf Hf Hf O Hf O O O O Hf O Hf O O O Hf Hf O O O O Hf O Hf O Hf O O O O Hf O O O O O O O Hf O O O O Hf Hf O O O Gd Ti Gd Gd O O O O O O O Ti O Ti O Gd O Ti O", "tags": "1011111110001011000010010010010011111100010010001011111110001100110001112112111111112222111212121212212112212222211121222121221212221121112112221111111111111111111111", "positions_angstrom": [[3.483, 5.061, 11.653], [1.604, 3.578, 8.588], [9.141, 1.509, 9.607], [10.326, 3.532, 10.605], [7.64, 5.712, 12.255], [8.045, 9.729, 9.838], [6.11, 0.698, 14.754], [4.387, 6.011, 10.718], [5.421, 9.632, 10.593], [5.848, 6.997, 8.95], [1.526, 3.075, 7.055], [8.261, 9.441, 5.323], [8.899, 2.749, 10.617], [1.726, 1.472, 6.989], [9.61, 7.45, 11.913], [0.163, 10.376, 14.195], [8.939, 3.014, 5.97], [4.393, 4.19, 6.997], [9.164, 0.213, 7.446], [5.529, 4.785, 5.938], [4.044, 0.996, 12.63], [5.599, 0.946, 6.152], [9.341, 0.075, 5.829], [0.631, 9.424, 15.404], [7.541, 5.536, 7.508], [2.897, 3.779, 6.391], [0.17, 5.45, 15.919], [0.413, 10.182, 5.567], [8.28, 0.438, 8.767], [0.303, 9.661, 12.717], [4.138, 5.215, 8.229], [7.196, 8.347, 5.956], [2.07, 4.84, 10.91], [9.11, 0.454, 14.372], [2.88, 9.967, 10.052], [1.953, 1.972, 15.308], [2.066, 8.817, 9.239], [3.52, 5.776, 13.097], [1.435, 9.415, 7.807], [3.192, 10.084, 5.919], [8.231, 4.339, 5.266], [8.496, 2.294, 12.168], [5.116, 2.912, 7.692], [6.744, 0.899, 8.482], [8.282, 6.755, 9.782], [7.1, 5.345, 5.948], [7.702, 2.66, 6.993], [7.386, 6.855, 8.452], [3.124, 7.58, 8.935], [7.171, 6.848, 5.268], [1.385, 3.518, 10.22], [4.336, 6.503, 9.17], [3.69, 2.023, 11.482], [4.476, 1.549, 10.106], [4.368, 10.492, 9.701], [8.174, 6.942, 11.414], [6.991, 9.602, 11.046], [1.708, 10.411, 6.551], [7.702, 8.119, 7.485], [9.097, 1.572, 5.178], [2.738, 7.03, 13.808], [2.473, 6.57, 15.355], [4.488, 10.1, 8.148], [6.295, 1.896, 7.29], [0.949, 8.388, 10.342], [4.298, 3.603, 11.802], [5.653, 8.899, 5.973], [4.717, 10.113, 6.539], [10.487, 3.394, 6.48], [2.156, 2.296, 10.978], [0.498, 8.245, 11.926], [1.527, 7.32, 12.769], [4.676, 5.984, 23.822], [0.814, 4.526, 18.209], [4.951, 6.044, 18.446], [6.115, 9.487, 22.295], [1.95, 4.76, 16.26], [2.511, 3.433, 14.88], [1.672, 10.366, 17.942], [7.908, 0.744, 19.692], [2.346, 7.681, 19.7], [5.54, 5.962, 16.364], [8.89, 2.586, 19.868], [3.344, 4.824, 17.796], [2.234, 5.986, 23.771], [0.864, 2.486, 22.29], [9.927, 9.486, 23.822], [5.0, 0.737, 22.004], [1.104, 2.418, 16.662], [10.288, 2.65, 18.269], [7.007, 0.128, 12.308], [10.249, 7.736, 22.007], [5.082, 9.482, 18.613], [5.001, 7.735, 22.008], [4.828, 9.54, 16.528], [10.25, 4.237, 22.006], [10.38, 9.414, 18.431], [2.234, 2.486, 23.763], [1.049, 9.427, 20.162], [8.78, 4.234, 23.399], [6.118, 2.486, 22.3], [7.702, 4.271, 19.694], [9.927, 5.985, 23.822], [7.778, 7.741, 19.668], [3.61, 9.494, 20.0], [5.0, 4.234, 22.008], [2.276, 0.733, 21.808], [1.03, 7.647, 18.011], [0.866, 5.986, 22.296], [2.234, 9.489, 23.768], [3.528, 4.233, 23.396], [7.485, 2.488, 23.778], [7.528, 4.231, 21.815], [9.47, 0.76, 18.165], [2.334, 4.421, 19.638], [9.773, 6.074, 17.531], [7.528, 0.741, 21.815], [1.13, 2.401, 19.877], [7.527, 7.735, 21.814], [4.675, 9.485, 23.819], [3.528, 0.734, 23.394], [6.492, 0.69, 18.251], [6.114, 5.984, 22.298], [8.84, 5.943, 19.481], [3.529, 7.734, 23.397], [7.485, 9.489, 23.768], [6.415, 9.424, 20.171], [2.278, 4.237, 21.809], [8.743, 3.965, 17.71], [8.78, 7.735, 23.398], [9.928, 2.484, 23.819], [10.249, 0.735, 22.004], [8.926, 9.463, 19.934], [1.157, 6.044, 20.245], [4.676, 2.483, 23.822], [4.093, 0.817, 18.238], [6.339, 7.774, 18.136], [2.51, 0.687, 19.586], [7.485, 5.987, 23.77], [7.187, 3.053, 14.254], [3.644, 6.004, 19.999], [2.278, 7.735, 21.813], [0.865, 9.486, 22.294], [8.781, 0.735, 23.398], [3.473, 8.452, 14.067], [6.364, 6.07, 20.131], [1.035, 1.259, 14.191], [2.541, 8.82, 16.296], [5.216, 2.375, 18.693], [6.963, 4.163, 16.217], [5.19, 9.657, 13.47], [8.109, 6.116, 16.245], [3.684, 2.726, 19.664], [3.753, 7.791, 18.132], [3.19, 0.904, 15.578], [5.359, 2.579, 16.755], [7.096, 8.147, 11.706], [6.499, 8.198, 14.705], [6.744, 7.364, 16.183], [7.615, 3.615, 10.234], [7.734, 1.343, 13.665], [8.965, 7.995, 17.873], [6.718, 3.902, 12.126], [6.391, 2.414, 20.167], [4.938, 0.874, 16.171], [6.103, 4.223, 18.413]]}, "structure_after_r2SCAN": {"cell_angstrom": [10.5, 10.5, 29.0], "elements": "Si O O O O O O O O O Si O Si O O Si Si Si O O O O Si O O O O O Si O O Si O O O Si Si O O O O O O O O Si O Si O O Si Si Si O Si Si Si Si O O Si O O Si O O O Si O O Si O O O Hf Hf Hf O O Hf Hf O O O O Hf O O O Hf O O Hf O O O Hf O O Hf Hf Hf O Hf O O O O Hf O Hf O O O Hf Hf O O O O Hf O Hf O Hf O O O O Hf O O O O O O O Hf O O O O Hf Hf O O O Gd Ti Gd Gd O O O O O O O Ti O Ti O Gd O Ti O", "tags": "1011111110001011000010010010010011111100010010001011111110001100110001112112111111112222111212121212212112212222211121222121221212221121112112221111111111111111111111", "positions_angstrom": [[3.421, 5.028, 11.609], [1.604, 3.578, 8.588], [9.139, 1.53, 9.572], [10.246, 3.652, 10.494], [7.515, 5.742, 12.198], [8.054, 9.705, 9.795], [6.006, 0.917, 14.487], [4.426, 5.908, 10.692], [5.376, 9.615, 10.542], [5.848, 6.997, 8.95], [1.526, 3.075, 7.055], [8.261, 9.441, 5.323], [8.843, 2.842, 10.467], [1.726, 1.472, 6.989], [9.554, 7.403, 11.918], [-0.088, 10.452, 14.088], [8.939, 3.014, 5.97], [4.393, 4.19, 6.997], [9.164, 0.213, 7.446], [5.529, 4.785, 5.938], [3.895, 0.94, 12.536], [5.599, 0.946, 6.152], [9.341, 0.075, 5.829], [0.279, 9.598, 15.415], [7.541, 5.536, 7.508], [2.897, 3.779, 6.391], [0.11, 5.602, 15.51], [0.413, 10.182, 5.567], [8.28, 0.438, 8.767], [0.172, 9.613, 12.7], [4.138, 5.215, 8.229], [7.196, 8.347, 5.956], [2.012, 4.874, 10.862], [8.896, 0.552, 14.228], [2.83, 9.953, 10.045], [1.787, 2.105, 14.953], [2.025, 8.801, 9.237], [3.511, 5.778, 13.025], [1.435, 9.415, 7.807], [3.192, 10.084, 5.919], [8.231, 4.339, 5.266], [8.398, 2.437, 11.995], [5.116, 2.912, 7.692], [6.744, 0.899, 8.482], [8.277, 6.773, 9.777], [7.1, 5.345, 5.948], [7.702, 2.66, 6.993], [7.386, 6.855, 8.452], [3.112, 7.564, 8.99], [7.171, 6.848, 5.268], [1.31, 3.556, 10.189], [4.338, 6.494, 9.172], [3.546, 1.992, 11.426], [4.378, 1.555, 10.06], [4.31, 10.487, 9.689], [8.112, 6.966, 11.402], [6.954, 9.624, 10.961], [1.708, 10.411, 6.551], [7.702, 8.119, 7.485], [9.097, 1.572, 5.178], [2.707, 7.05, 13.647], [2.416, 6.677, 15.192], [4.488, 10.1, 8.148], [6.295, 1.896, 7.29], [0.853, 8.403, 10.29], [4.155, 3.55, 11.755], [5.653, 8.899, 5.973], [4.717, 10.113, 6.539], [10.487, 3.394, 6.48], [2.017, 2.296, 10.938], [0.414, 8.23, 11.868], [1.493, 7.294, 12.618], [4.538, 6.221, 23.351], [0.707, 4.722, 17.808], [4.83, 6.287, 18.013], [5.977, 9.724, 21.824], [1.816, 4.813, 15.916], [2.335, 3.539, 14.435], [1.542, 10.588, 17.518], [7.76, 0.964, 19.224], [2.167, 7.923, 19.268], [5.595, 6.295, 16.051], [8.751, 2.8, 19.461], [3.257, 5.009, 17.39], [2.096, 6.223, 23.3], [0.726, 2.723, 21.819], [9.789, 9.723, 23.351], [4.862, 0.974, 21.533], [1.004, 2.648, 16.31], [10.138, 2.871, 17.911], [6.956, 0.253, 12.115], [10.111, 7.973, 21.536], [4.942, 9.721, 18.207], [4.863, 7.972, 21.538], [4.682, 9.758, 16.124], [10.112, 4.474, 21.535], [10.221, 9.656, 17.802], [2.096, 2.723, 23.292], [0.893, 9.672, 19.674], [8.642, 4.471, 22.928], [5.98, 2.723, 21.829], [7.58, 4.503, 19.25], [9.789, 6.222, 23.351], [7.652, 7.973, 19.239], [3.472, 9.723, 19.576], [4.862, 4.472, 21.537], [2.138, 0.97, 21.337], [0.821, 7.844, 17.6], [0.727, 6.224, 21.825], [2.096, 9.726, 23.298], [3.39, 4.47, 22.925], [7.347, 2.725, 23.307], [7.39, 4.468, 21.344], [9.31, 1.023, 17.689], [2.234, 4.668, 19.218], [9.719, 6.283, 17.092], [7.39, 0.978, 21.344], [0.983, 2.608, 19.47], [7.389, 7.972, 21.343], [4.537, 9.722, 23.348], [3.39, 0.971, 22.922], [6.337, 0.94, 17.785], [5.976, 6.221, 21.827], [8.699, 6.205, 19.003], [3.391, 7.971, 22.926], [7.347, 9.726, 23.298], [6.301, 9.712, 19.729], [2.14, 4.474, 21.338], [8.632, 4.18, 17.332], [8.641, 7.972, 22.927], [9.79, 2.721, 23.348], [10.111, 0.972, 21.533], [8.792, 9.67, 19.343], [1.014, 6.279, 19.788], [4.538, 2.72, 23.351], [3.946, 1.044, 17.85], [6.187, 8.042, 17.802], [2.345, 0.888, 19.171], [7.347, 6.224, 23.3], [6.999, 3.22, 13.937], [3.499, 6.25, 19.558], [2.139, 7.972, 21.342], [0.727, 9.723, 21.823], [8.642, 0.972, 22.927], [3.427, 8.482, 13.816], [6.241, 6.295, 19.686], [0.814, 1.305, 13.954], [2.454, 8.993, 15.955], [5.046, 2.633, 18.28], [6.835, 4.417, 15.807], [5.191, 9.679, 13.363], [8.15, 6.234, 15.755], [3.524, 2.965, 19.264], [3.594, 8.028, 17.732], [3.004, 1.045, 15.252], [5.108, 2.857, 16.356], [7.066, 8.2, 11.68], [6.74, 8.554, 14.546], [6.985, 7.634, 15.981], [7.574, 3.674, 9.972], [7.579, 1.494, 13.457], [8.705, 8.196, 17.262], [6.536, 3.975, 11.822], [6.271, 2.644, 19.72], [4.762, 1.121, 15.839], [5.974, 4.457, 18.008]]}, "run_times": ["melt and quench of 2 cells with the learned potential PET-MAD, 64 runs (166 atoms): 3,699 to 5,642 s each on 4 vCPUs (AMD EPYC).", "r²SCAN relaxation in VASP, 128 runs (166 atoms): 1,316 to 18,866 s each on 16 vCPUs (AMD EPYC, Intel Xeon).", "HSE06 single point in VASP, 4 runs (166 atoms): 1,279 to 2,992 s each on 16 vCPUs (AMD EPYC, Intel Xeon)."]}